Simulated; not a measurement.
{"series": "cyclo[CCHCHCHCHCH]*, on the clean faces of conductors", "what_changes": "the face", "about": "These values are gathered from the members' own records, and the series may have further members that aren't given here. A pair of members is compared in the methods that have both. The methods disagree on it if two put it in opposite orders, each by more than any stated margin, and it's otherwise too close to tell if one is within that margin. Signs are counted likewise. A percentage is null where the mean size is within the margin. Agreement between methods doesn't show that they're right.", "quantities": [{"quantity": "the energy of 6 CH4(g) → cyclo[CCHCHCHCHCH]* + 9.5 H2(g), in eV", "methods_and_checks": ["Plane-wave PAW DFT. rev-vdW-DF2 made the structures and vibrations, from starts that learned potentials proposed, and r²SCAN+rVV10, optB88-vdW and RPBE are single points on those structures. optB88-vdW is close kin to rev-vdW-DF2, so their agreement shows little, and RPBE has no dispersion, so it binds large fragments too weakly. A star marks what is adsorbed. Each fragment is alone in its cell on a clean face, where a film that grows is crowded and rough. Energies are electronic, with no zero-point energy unless they say so. Against 9 binding energies of H, O and small molecules on Ru, Rh and Ir, derived from measurements, the mean absolute error was 0.33 eV (29% of the mean size) in rev-vdW-DF2, 0.49 (43%) in r²SCAN+rVV10, 0.33 (29%) in optB88-vdW and 0.29 (25%) in RPBE. In rev-vdW-DF2, all of them were too strong. RPBE's error is mostly that of NH₃ and two alkanes, which it binds too weakly or not at all. In rev-vdW-DF2, 7 differences between them of over 0.2 eV (0.61 on average) were 25% off, and 100% had the right sign. So rev-vdW-DF2 missed our pass mark (0.2 eV and 25%, with differences under 50% off and 85% right in sign). Trends between faces are barely tested. No measured case had a halogen, a precursor or a large ligand, or was on Mo or a compound."], "members": [{"member": "Al₃Ti(110)", "rev-vdW-DF2": 6.46, "r²SCAN+rVV10": 7.37, "optB88-vdW": 6.31, "RPBE": 7.76}, {"member": "C49-TiSi₂(021)", "rev-vdW-DF2": 5.92, "r²SCAN+rVV10": 6.77, "optB88-vdW": 5.8, "RPBE": 7.44}, {"member": "C54-TiSi₂(111)", "rev-vdW-DF2": 6.14, "r²SCAN+rVV10": 7.03, "optB88-vdW": 6.03, "RPBE": 7.68}, {"member": "C54-TiSi₂(131)", "rev-vdW-DF2": 5.25, "r²SCAN+rVV10": 6.18, "optB88-vdW": 5.23, "RPBE": 7.29}, {"member": "Co(0001)", "rev-vdW-DF2": 5.86, "r²SCAN+rVV10": 6.74, "optB88-vdW": 5.97, "RPBE": 8.26}, {"member": "CsCl-type RuSi(110)", "rev-vdW-DF2": 6.2, "r²SCAN+rVV10": 7.02, "optB88-vdW": 6.17, "RPBE": 8.15}, {"member": "Cu(111)", "rev-vdW-DF2": 6.91, "r²SCAN+rVV10": 7.53, "optB88-vdW": 6.8, "RPBE": 8.62}, {"member": "Ir(100)", "rev-vdW-DF2": 4.56, "r²SCAN+rVV10": 5.08, "optB88-vdW": 4.69, "RPBE": 6.8}, {"member": "Ir(111)", "rev-vdW-DF2": 5.13, "r²SCAN+rVV10": 5.63, "optB88-vdW": 5.32, "RPBE": 7.48}, {"member": "Ir(211)", "rev-vdW-DF2": 4.57, "r²SCAN+rVV10": 4.96, "optB88-vdW": 4.8, "RPBE": 7.02}, {"member": "Mo(110)", "rev-vdW-DF2": 4.66, "r²SCAN+rVV10": 5.35, "optB88-vdW": 4.83, "RPBE": 6.87}, {"member": "Mo(111)", "rev-vdW-DF2": 5.03, "r²SCAN+rVV10": 5.66, "optB88-vdW": 5.19, "RPBE": 7.22}, {"member": "Mo(321)", "rev-vdW-DF2": 4.46, "r²SCAN+rVV10": 5.12, "optB88-vdW": 4.64, "RPBE": 6.72}, {"member": "Mo₃Si(110)", "rev-vdW-DF2": 6.13, "r²SCAN+rVV10": 7.03, "optB88-vdW": 6.07, "RPBE": 7.94}, {"member": "Mo₅Si₃(110)", "rev-vdW-DF2": 6.07, "r²SCAN+rVV10": 6.98, "optB88-vdW": 5.94, "RPBE": 7.68}, {"member": "Ni(111)", "rev-vdW-DF2": 5.86, "r²SCAN+rVV10": 6.7, "optB88-vdW": 5.94, "RPBE": 8.2}, {"member": "Pt(111)", "rev-vdW-DF2": 5.66, "r²SCAN+rVV10": 6.07, "optB88-vdW": 5.84, "RPBE": 8.08}, {"member": "Rh(100)", "rev-vdW-DF2": 4.88, "r²SCAN+rVV10": 5.42, "optB88-vdW": 4.97, "RPBE": 7.14}, {"member": "Rh(111)", "rev-vdW-DF2": 5.12, "r²SCAN+rVV10": 5.66, "optB88-vdW": 5.25, "RPBE": 7.46}, {"member": "Rh(211)", "rev-vdW-DF2": 4.61, "r²SCAN+rVV10": 5.06, "optB88-vdW": 4.77, "RPBE": 7.08}, {"member": "RuAl(100)", "rev-vdW-DF2": 6.11, "r²SCAN+rVV10": 7.11, "optB88-vdW": 5.91, "RPBE": 7.24}, {"member": "RuAl(110)", "rev-vdW-DF2": 5.53, "r²SCAN+rVV10": 6.21, "optB88-vdW": 5.71, "RPBE": 7.73}, {"member": "TiN(100)", "rev-vdW-DF2": 6.62, "r²SCAN+rVV10": 7.33, "optB88-vdW": 6.39, "RPBE": 7.82}, {"member": "TiSi(210)", "rev-vdW-DF2": 6.09, "r²SCAN+rVV10": 6.99, "optB88-vdW": 5.99, "RPBE": 7.88}, {"member": "Ti₅Si₃(0001)", "note": "It has no spin in r²SCAN+rVV10, which would make the slab a stronger magnet. Its energy includes rev-vdW-DF2's change with spin less the clean slab's, of -0.02 eV. It had the program's warning on its electronic state: unconfirmed state.", "rev-vdW-DF2": 4.94, "r²SCAN+rVV10": 5.84, "optB88-vdW": 5.05, "RPBE": 7.17}, {"member": "W(110)", "rev-vdW-DF2": 4.52, "r²SCAN+rVV10": 5.12, "optB88-vdW": 4.64, "RPBE": 6.62}, {"member": "hexagonal MoSi₂(10-11)", "rev-vdW-DF2": 6.05, "r²SCAN+rVV10": 6.88, "optB88-vdW": 5.93, "RPBE": 7.36}, {"member": "tetragonal MoSi₂(110)", "rev-vdW-DF2": 5.94, "r²SCAN+rVV10": 6.82, "optB88-vdW": 5.99, "RPBE": 8.0}, {"member": "tetragonal MoSi₂(112)", "rev-vdW-DF2": 5.7, "r²SCAN+rVV10": 6.53, "optB88-vdW": 5.55, "RPBE": 6.87}, {"member": "tetragonal WSi₂(112)", "rev-vdW-DF2": 5.64, "r²SCAN+rVV10": 6.46, "optB88-vdW": 5.49, "RPBE": 6.82}, {"member": "β-Mo₂N(001)", "rev-vdW-DF2": 4.75, "r²SCAN+rVV10": 5.47, "optB88-vdW": 4.75, "RPBE": 6.91}, {"member": "γ-TiAl(110)", "rev-vdW-DF2": 6.64, "r²SCAN+rVV10": 7.6, "optB88-vdW": 6.5, "RPBE": 7.95}], "agreement": {"margin": 0.05, "all methods but RPBE": {"on_each_member's_sign": {"agree": 32, "disagree": 0}, "on_each_pair's_order": {"agree": 423, "disagree": 26, "too_close_to_tell": 47}}, "all methods": {"on_each_member's_sign": {"agree": 32, "disagree": 0}, "on_each_pair's_order": {"agree": 350, "disagree": 104, "too_close_to_tell": 42}}, "r²SCAN+rVV10 against rev-vdW-DF2": {"on_each_member's_sign": {"agree": 32, "disagree": 0}, "on_each_pair's_order": {"agree": 450, "disagree": 10, "too_close_to_tell": 36}, "mean_difference": 0.741, "mean_absolute_difference_as_percent_of_the_mean_size": 13.3, "mean_absolute_difference_in_changes_between_members_as_percent_of_their_mean_size": 24.3}, "optB88-vdW against rev-vdW-DF2": {"on_each_member's_sign": {"agree": 32, "disagree": 0}, "on_each_pair's_order": {"agree": 444, "disagree": 9, "too_close_to_tell": 43}, "mean_difference": 0.0141, "mean_absolute_difference_as_percent_of_the_mean_size": 2.3, "mean_absolute_difference_in_changes_between_members_as_percent_of_their_mean_size": 19.6}, "RPBE against rev-vdW-DF2": {"on_each_member's_sign": {"agree": 32, "disagree": 0}, "on_each_pair's_order": {"agree": 371, "disagree": 84, "too_close_to_tell": 41}, "mean_difference": 1.91, "mean_absolute_difference_as_percent_of_the_mean_size": 34.4, "mean_absolute_difference_in_changes_between_members_as_percent_of_their_mean_size": 61.6}}}]}